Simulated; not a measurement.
{"formula": "InN", "space_group": "P6_3mc", "property": "point defect", "of": {"defect": "Zn on In's site"}, "method": {"name": "HSE06 supercell at one k-point, with the atoms relaxed from where r²SCAN left them after a search in PBEsol, and corrected for its size, with r²SCAN's changes of energy in a larger supercell of 140 atoms", "program": "VASP 6.6.1, with our DFT code for the band gap and the permittivities, our DFT code for the step to the valence-band top, and pydefect 0.10.1 for the correction", "known_error": "Only two deep acceptors' levels were checked, which were 0.06 and 0.13 eV deeper than measured; those tests had no larger supercell, no relaxation in the hybrid and no host whose gap r²SCAN closes. Any check of this hybrid's levels against measurement, here or in the notes, used r²SCAN's step from the supercell's highest filled level to the valence-band top. None was repeated with the hybrid's own step, which is used here. That step is calculated in our DFT code, and is taken to be the same in VASP."}, "notes": ["Charges from +1 to −1 were calculated, in a supercell of 72 atoms whose images lie 10.6 Å apart. There, at one mean-value k-point, away from Γ, VASP relaxed eight defect structures with PBEsol, and then, with r²SCAN, the best at each charge that the defect held. A relaxation stops, often at its first step in the second functional, once it is predicted to gain under 4 meV more in the first or 8 meV in the second, and that gain is counted. One that runs out of steps may have up to 50 meV left. The size correction (after Kumagai and Oba) uses a static permittivity of 13.3 to 15.8 by axis, from our DFT code's perturbation theory with r²SCAN. That functional gives this crystal a direct gap of only 0.07 eV, so the permittivity is a rough one, from a coarse k-mesh that avoids the points of high symmetry.", "Only the nearest neighbours are listed, so longer bonds may be left out."], "caution": "Some of these results are doubtful; see the notes after them.", "structure": {"cell": {"a": 3.548, "c": 5.722}, "sites": [["In", "2b", "1/3", "2/3", 0], ["N", "2b", "1/3", "2/3", 0.3794]], "relaxed_in": "r²SCAN", "starting_structure": "a measured one from the Crystallography Open Database"}, "values": {"host_band_gap_eV": 0.67, "stable_charges": [0, -1], "transition_levels": [{"charges": "0/-1", "above_valence_band_eV": null, "below_conduction_band_eV": null}]}, "ground_state": {"method": "r²SCAN", "program": "our DFT code", "energy_above_hull_meV_per_atom": 0, "magnetic_order": "none"}, "notes_on_the_results": {"notes": ["VASP then relaxed the perfect cell and four of the defect's structures in HSE06, on the same lattice. The perfect cell's atoms hardly moved. The valence-band top is the perfect cell's highest level, moved by HSE06's own step from its k-point to the true top, and the gap of 0.7 eV is HSE06's by our DFT code. The step from the perfect cell's highest filled level to the valence-band top is 0.17 eV, by two HSE06 runs in our DFT code on r²SCAN's structures: the perfect supercell at its one k-point, and the crystal's own cell on a k-mesh. Having only one k-point shifts that level, usually downwards through the exact exchange, and counting the step from it cancels that error.", "A carrier that is widely spread in r²SCAN isn't shown to be localised in the hybrid. In so small a cell its exchange with itself and the size correction then make its level too deep, so that isn't settled. In our tests such acceptors came out 0.15 to 0.35 eV deeper than measured.", "With r²SCAN, VASP also relaxed the states that are stable or nearly so in a larger supercell, of 140 atoms whose images lie 13.6 Å apart, and corrected them likewise. That changed their energies by −0.02 eV at +1, +0.03 eV at 0 and −0.03 eV at −1. HSE06 wasn't run in that cell, and its energies at those charges are given the same changes. A still larger cell might move a level by up to as much again, either way.", "As the Fermi level rises through the gap, the defect's charge goes from 0 to −1. (0/−1) isn't settled, and came out 0.23 eV above the valence-band top and 0.44 eV below the conduction-band bottom. No positive state was found to be stable in the gap (though the crossing (+1/0) lies only 0.13 eV inside the valence band).", "Counting from the valence-band top, the study from r²SCAN's energies, in the same gap, has (0/−1) at 0.09 eV.", "At a charge of −1, it has 4 N at 2.09 Å, where In had 4 N at 2.16 Å. At a charge of 0, with one unpaired electron and 44% of the atoms' spin on one N, it has 4 N at 2.04 to 2.30 Å, where In had 4 N at 2.16 Å.", "The defect's own relaxation in HSE06 gained 0.04 eV at +1, 0.10 eV at 0 and 0.03 eV at −1.", "The following capture's numbers are only for information, and aren't settled, since its level isn't. At a charge of 0 the defect can capture an electron from the conduction-band bottom, which frees 0.44 eV. The atoms then move, by 1.7 amu^½ Å in mass-weighted distance, and give 0.29 eV to phonons, so the emission peaks at 0.15 eV. Of that relaxation, 0.08 eV is the correction for the cell's size, mostly for the ions' polarisation beyond it. The motion and its forces are only those within the cell. By the forces that set off that motion, the phonons' mean energy is 41 meV, and so the Huang–Rhys factor is 7.1. That makes the band 0.26 eV wide at half its height in the cold, and 0.32 eV at 300 K. The two states' parabolas cross 0.02 eV up, which is the classical barrier to capture without light. Any error in HSE06's gap passes into these energies.", "The remaining notes are on the crystal's structure and ground state.", "In r²SCAN, a gap as narrow as this crystal's is often half the real one, or less."]}, "run_times": {"this_property": ["Our DFT code, r²SCAN single point, 2 runs (4 atoms): 3 s (196 k-points) and 9 s (4,332 k-points) on 4 vCPUs (AMD EPYC).", "Our DFT code, HSE06 single point with band energies, 2 runs (4 atoms, 320 k-points): 15 s (bands at 1 k-point) and 22 s (bands at 3 k-points) on 16 vCPUs (AMD EPYC).", "Our DFT code, r²SCAN single point with band energies (4 atoms, 320 k-points, bands at 4 k-points): 4 s on 4 vCPUs (AMD EPYC).", "Our DFT code, r²SCAN DFPT permittivity and Born charges with their ground state (4 atoms, 144 k-points): 38 s on 4 vCPUs (AMD EPYC).", "Our DFT code, r²SCAN DFPT Γ-point phonons with their ground state (4 atoms, 144 k-points): 2.7 min on 4 vCPUs (AMD EPYC).", "pydefect, finite-size charge corrections, 18 runs: 1 to 3 s each on 4 vCPUs, summing to 38 s.", "Our DFT code, HSE06 single point of the perfect supercell for the step to the valence-band top (72 atoms, 1 k-point): 17 s on 16 vCPUs (Intel Xeon).", "Our DFT code, HSE06 single point with band edges for the step to the valence-band top (4 atoms, 320 k-points): 10 s on 16 vCPUs (Intel Xeon).", "Its runs, timed or not, include those on the perfect crystal, and the semilocal search for the defect's structures."]}}